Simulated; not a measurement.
{"formula": "RbPb3Cl7", "space_group": "C2/m", "property": "band gap", "method": {"name": "HSE06, without phonons or spin–orbit coupling, but for the values that name the coupling", "program": "dft", "known_error": "In our tests on ten halides of Tl or Pb, HSE06 without spin–orbit coupling missed the measured gap by 0.3 eV on average, either way."}, "notes": ["HSE06's band edges were sought on its k-mesh, at points where the ground state's bands lie at or near their edges, and where its own levels pointed to a narrower gap. So a place that symmetry doesn't fix is usually taken from those bands, and is only rough.", "The change that spin–orbit coupling makes to the gap is from HSE06 made self-consistent with it.", "In our tests on five halides of Tl or Pb, HSE06's gap with the coupling was 0.4 to 1.0 eV narrower than the measured one.", "Coordinates of k are in the reciprocal axes of the conventional cell."], "structure": {"cell": {"a": 9.034, "b": 10.609, "c": 7.088, "beta": 107.45}, "sites": [["Rb", "2a", 0, 0, 0], ["Pb", "2b", 0, 0.5, 0], ["Pb", "4h", 0, 0.2698, 0.5], ["Cl", "2c", 0, 0, 0.5], ["Cl", "4i", 0.3454, 0, 0.2953], ["Cl", "8j", 0.1785, 0.2921, 0.2194]], "relaxed_in": "r²SCAN+rVV10", "starting_structure": "a calculated one from the Alexandria database"}, "values": {"band_gap_eV": 4.05, "gap_type": "indirect", "valence_top_at": "near k = (0.05, 0.82, −0.03)", "conduction_bottom_at": "near k = (0.01, 0.43, 0.47)", "least_direct_gap_eV": 4.29, "least_direct_gap_at": "near k = (0.01, 0.43, 0.47)", "band_gap_with_spin_orbit_eV": 3.54, "least_direct_gap_with_spin_orbit_eV": 3.68}, "ground_state": {"method": "r²SCAN+rVV10", "program": "dft", "energy_above_hull_meV_per_atom": 64, "band_gap_eV": 3.5, "band_gap_with_spin_orbit_eV": 3.0, "magnetic_order": "none"}, "run_times": {"this_property": ["HSE06 single point with band energies, 2 runs (11 atoms): 14 s (12 k-points, bands at 4 k-points) and 22 s (18 k-points, bands at 8 k-points) on 16 vCPUs (Intel Xeon).", "HSE06+SOC single point with band energies (11 atoms, 12 k-points, bands at 4 k-points): 99 s on 16 vCPUs (Intel Xeon).", "Together these used 36 vCPU-minutes."]}}